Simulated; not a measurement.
{"capacitor": "A film of tetragonal (P4mm) BaTiO₃ (001), 17 cation planes thick, ending in TiO₂, at the polar bulk's lattice, between V(001) electrodes", "model": "It's a periodic stack at 0 K, which starts as one domain with abrupt, coherent interfaces, though the search may move their outermost anions. One slab of the electrode joins the film's top to the next image's bottom, which shorts the capacitor. The cell's area is 15.7 Å², each plane has 1 of the film's cations, and the electrodes are strained onto it. All but three planes at each face of the film move sideways as one, so in its middle the octahedra can't tilt, nor the film polarise in its plane. Each electrode is centred on the fourfold axis of a simple perovskite's cell, and the stack is held to whatever symmetry it has.", "method": "Plane-wave PAW DFT in VASP 6.6.1 at 520 eV, with 9 irreducible k-points, Gaussian smearing of 0.15 eV and no spin. For each face the learned potential PET-MAD proposed structures, from the registries that keep a simple perovskite's fourfold axis, at one orientation of the electrode. The whole stack's atoms and its third cell vector were then relaxed in r²SCAN+rVV10, with PET-MAD proposing the steps. Every other method is a single point on that structure. A barrier is the distance from the Fermi level to the film's band edge, extrapolated to its outermost cations along the straight line of the electrostatic potential at its middle's atoms, whose slope is the field. In a polar (001) fluorite that line is fitted with a tail from each face, which falls to 31% a plane, so its field is the one that the middle would have without the faces' distortions. r²SCAN+rVV10's edges are those of a crystal that repeats the film's middle, on a Γ-centred mesh and without spin–orbit coupling. Each other method's edges are those, moved by its difference from r²SCAN+rVV10 in the bulk. r²SCAN+rVV10, PBEsol, LDA and RPBE, whose gaps are too small, are each self-consistent in the whole stack. The values with HSE06's edges keep r²SCAN+rVV10's potential and Fermi level in the stack. The polarisation is the Berry phase of the crystal that repeats the middle, and the displacement field adds the electrons' response to the film's field, by PBEsol's optical permittivity. A layer's offset is null where it lacks a fifth or more of the bulk's anions. A contact is a pair within 1.2 times the sum of its covalent radii, and isn't a bond where anions lie between two metals.", "known_errors": "These ideal interfaces miss our marks against measured ones, which are rough, oxidised and full of defects. Our 52 barriers with HSE06's edges are a mean of 0.6 eV (28%) off, counting three that we couldn't calculate as wholly wrong, and their changes between electrodes 0.47 eV (94%), with 71% of signs right. In GaN the Fermi level always came out too near the valence band, by up to 1.2 eV. In our own tests, HSE06 in the whole stack differed from its edges alone by a mean of 0.15 eV, and by up to 0.7 (25%). An electrode twice as thick moved two stacks' barriers by up to 0.07 eV (3%), and Quantum ESPRESSO matched VASP's PBEsol barriers to a mean of 0.01 eV (under 1%). The barriers' changes on switching also miss our mark. Eight are a mean of 0.7 eV (130%) from measured ones, which is worse than guessing no change. SrRuO₃'s screening length on BaTiO₃ is 2.1 and 3.4 times two measured ones. An electrode twice as thick moved two stacks' changes by 0.05 eV (14 and 10%). Faces of nearly the same energy can have very different barriers, and the search can miss a lower one. Between HfO₂, Hf₀.₅Zr₀.₅O₂ and ZrO₂ on one electrode, beyond the usual shift between those films, 30% of the barriers differed by over 0.25 eV (14% of their mean), and the worst by 2.5 eV, which can reverse the change on switching. So such a difference may come from the face that was found, and not from the film or electrode.", "numerical_checks": "The relaxation took 9 DFT points, and left a largest force of 0.013 eV/Å. A single point with spin gave no converged result. A finer k-mesh moves PBEsol's barriers by up to 0.068 eV (3.7% of its gap), and the voltage across the film from -0.261 to -0.236 V (by 9%).", "doubts": ["The electrode is strained by up to 5.9%.", "Some of these results are doubtful; see the notes after them."], "the_film's_bulk": {"lattice": "stress-free", "atoms_in_its_cell": 5, "that_cell's_r²SCAN+rVV10_edges_A": [3.965, 3.965, 4.061], "angles_deg": [90.0, 90.0, 90.0], "gaps_eV": {"r²SCAN+rVV10": 2.23, "PBEsol": 1.83, "LDA": 1.78, "RPBE": 1.91, "TASK": 2.62, "HSE06": 3.33}, "the_polar_phase's_r²SCAN+rVV10_polarisation_across_the_film_uC_per_cm2": 34.4, "its_PBEsol_optical_permittivity": 5.65}, "the_electrodes": {"crystal": "bcc V", "face": "V(001)", "r²SCAN+rVV10_bulk_a_b_c_A": [2.979, 2.979, 2.979], "principal_strains_to_fit_the_film_percent": [-5.9, -5.9], "atomic_planes": 6, "atoms_in_its_first_plane": {"V": 2}}, "on_switching": {"about": "The downward state is the upward one inverted. Each electrode keeps one registry in both polarities, but its bonding can change. The effective screening length is ε₀ times the barrier's change over the displacement field's, and is negative where that bonding outweighs the imperfect screening.", "either_electrode": {"electron_barrier_with_the_polarisation_pointing_away_less_towards_it_eV": {"the_methods_agree_in_sign": "yes", "PBEsol_on_a_finer_k-mesh": 0.24}}}, "polarised_upwards": {"outcome": "It stays polar, with 93% of the bulk's polarisation across its middle.", "between_the_outermost_cation_planes_A": 32.36, "r²SCAN+rVV10_in_the_middle": {"upward_polarisation_of_its_structure_at_no_field_uC_per_cm2": 31.9, "upward_displacement_field_uC_per_cm2": 31.4, "strain_across_the_film_percent": -0.1}, "r²SCAN+rVV10_cation_planes_from_the_bottom": {"height_A": [0.0, 2.0, 4.06, 6.04, 8.13, 10.09, 12.18, 14.15, 16.24, 18.2, 20.3, 22.26, 24.35, 26.31, 28.38, 30.34, 32.36], "cations'_offset_above_their_layer's_anions_A": [0.17, 0.12, 0.13, 0.12, 0.13, 0.12, 0.13, 0.12, 0.13, 0.11, 0.13, 0.11, 0.12, 0.1, 0.1, 0.08, 0.01], "that_offset_in_the_bulk_A": [0.14, 0.13, 0.14, 0.13, 0.14, 0.13, 0.14, 0.13, 0.14, 0.13, 0.14, 0.13, 0.14, 0.13, 0.14, 0.13, 0.14], "states_at_the_Fermi_level_per_eV_and_cation": [1.1, 0.0088, 0.11, 0.0012, 0.019, 0.00026, 0.016, 0.00032, 0.033, 0.00066, 0.072, 0.0013, 0.14, 0.0025, 0.2, 0.0074, 0.81], "cations'_mean_Bader_charge_e": [2.0, 1.57, 2.29, 1.56, 2.29, 1.56, 2.29, 1.56, 2.29, 1.56, 2.29, 1.56, 2.29, 1.56, 2.27, 1.57, 1.83]}, "r²SCAN+rVV10_interfaces": {"bottom": {"outermost_cations_to_the_electrode's_first_plane_A": 2.1, "that_plane's_buckling_A": 0.01, "outermost_non-metals'_heights_beyond_those_cations_A": {"O": [0.17, 0.18]}, "contacts_from_the_film_to_the_electrode": [{"pair": "O–V", "per_nm2": 12.7, "shortest_and_mean_A": [1.92, 1.93]}, {"pair": "Ti–V", "per_nm2": 31.8, "shortest_and_mean_A": [2.88, 3.03]}], "Bader_charge_of_the_electrode's_nearer_half_e_per_nm2": 3.91, "outermost_non-metals'_mean_Bader_charges_e": {"O": -1.29}, "search": "Of 4 structures relaxed on PET-MAD, no other was distinct and low enough to try in DFT."}, "top": {"outermost_cations_to_the_electrode's_first_plane_A": 1.92, "that_plane's_buckling_A": 0.0, "outermost_non-metals'_heights_beyond_those_cations_A": {"O": [-0.01, -0.01]}, "contacts_from_the_film_to_the_electrode": [{"pair": "O–V", "per_nm2": 12.7, "shortest_and_mean_A": [1.93, 1.93]}, {"pair": "Ti–V", "per_nm2": 31.8, "shortest_and_mean_A": [2.76, 2.89]}, {"pair": "Ba–V", "per_nm2": 25.4, "shortest_and_mean_A": [4.41, 4.41]}], "Bader_charge_of_the_electrode's_nearer_half_e_per_nm2": 3.62, "outermost_non-metals'_mean_Bader_charges_e": {"O": -1.3}, "search": "Of 4 structures relaxed on PET-MAD, no other was distinct and low enough to try in DFT."}}, "r²SCAN+rVV10_structure": {"formula": "Ti9O26Ba8V12", "cell_A": [[3.965, 0.0, 0.0], [0.0, 3.965, 0.0], [1.983, 0.0, 44.266]], "atoms_x_y_z_A": "V 1.98 0.00 -5.23; V 0.00 1.98 -5.20; V 0.00 0.00 -3.71; V 1.98 1.98 -3.59; V 1.98 0.00 -2.10; V 0.00 1.98 -2.10; O 1.98 0.00 -0.18; O 0.00 1.98 -0.17; Ti 1.98 1.98 0.00; O 1.98 1.98 1.88; Ba 0.00 0.00 2.00; O 1.98 0.00 3.93; O 0.00 1.98 3.93; Ti 1.98 1.98 4.06; O 1.98 1.98 5.92; Ba 0.00 0.00 6.04; O 1.98 0.00 8.00; O 0.00 1.98 8.00; Ti 1.98 1.98 8.13; O 1.98 1.98 9.97; Ba 0.00 0.00 10.09; O 1.98 0.00 12.05; O 0.00 1.98 12.05; Ti 1.98 1.98 12.18; O 1.98 1.98 14.03; Ba 0.00 0.00 14.15; O 1.98 0.00 16.11; O 0.00 1.98 16.11; Ti 1.98 1.98 16.24; O 1.98 1.98 18.09; Ba 0.00 0.00 18.20; O 1.98 0.00 20.17; O 0.00 1.98 20.17; Ti 1.98 1.98 20.30; O 1.98 1.98 22.15; Ba 0.00 0.00 22.26; O 1.98 0.00 24.23; O 0.00 1.98 24.23; Ti 1.98 1.98 24.35; O 1.98 1.98 26.21; Ba 0.00 0.00 26.31; O 1.98 0.00 28.29; O 0.00 1.98 28.29; Ti 1.98 1.98 28.38; O 1.98 1.98 30.26; Ba 0.00 0.00 30.34; O 1.98 0.00 32.35; O 0.00 1.98 32.35; Ti 1.98 1.98 32.36; V 1.98 0.00 34.28; V 0.00 1.98 34.28; V 1.98 1.98 35.74; V 0.00 0.00 35.91; V 0.00 1.98 37.39; V 1.98 0.00 37.41"}}, "notes_on_the_results": {"doubts": ["In this stack, in r²SCAN+rVV10 a band edge at a face is past the Fermi level, so carriers have spilled into the film and fill its middle. ", "In this stack, the bottom face's electron barrier hardly rises from PBEsol to r²SCAN+rVV10, though the gap does, so electrons in the film probably pin it, and its value with HSE06's edges may be too high."]}, "run_times": ["r²SCAN+rVV10 relaxation of the film's bulk crystal in VASP (5 atoms): 494 s on 32 vCPUs (AMD EPYC).", "r²SCAN+rVV10, PBEsol, LDA, RPBE, TASK band edges of the film's bulk crystal in VASP (5 atoms): 51 s on 32 vCPUs (AMD EPYC).", "HSE06 band edges of the film's bulk crystal in VASP (5 atoms): 881 s on 32 vCPUs (AMD EPYC).", "r²SCAN+rVV10 Berry phases and PBEsol optical permittivity of the film's bulk crystal in VASP (5 atoms): 1,003 s on 32 vCPUs (AMD EPYC).", "r²SCAN+rVV10 relaxation of an electrode's bulk crystal in VASP (2 atoms): 310 s on 16 vCPUs (AMD EPYC).", "search for an interface's structure with the learned potential PET-MAD, 2 runs (30 atoms): 21 to 22 s each on 8 vCPUs (Intel Xeon).", "first relaxation of a capacitor with the learned potential PET-MAD (55 atoms): 18 s on 8 vCPUs (Intel Xeon).", "r²SCAN+rVV10 relaxation of a capacitor in VASP, with steps from PET-MAD, 2 runs (55 atoms): 1,239 to 2,256 s each on 32 vCPUs (AMD EPYC, Intel Xeon).", "r²SCAN+rVV10 single point of a capacitor in VASP, with Bader charges by critic2, 2 runs (55 atoms): 410 to 599 s each on 32 vCPUs (AMD EPYC).", "PBEsol, LDA, RPBE single points of a capacitor in VASP (55 atoms): 610 s on 32 vCPUs (AMD EPYC).", "PBEsol single point of a capacitor in VASP (55 atoms): 371 s on 32 vCPUs (Intel Xeon).", "r²SCAN+rVV10 single point of a capacitor with spin in VASP (55 atoms): 7,032 s on 32 vCPUs (AMD EPYC).", "r²SCAN+rVV10 single point of a capacitor with spin in VASP, with no result: 6,779 s on 32 vCPUs (Intel Xeon).", "single points of a capacitor in VASP, with no result: 777 s on 32 vCPUs (AMD EPYC).", "r²SCAN+rVV10 band edges and Berry phase of a crystal that repeats the film's middle in VASP (5 atoms): 104 s on 32 vCPUs (AMD EPYC)."]}